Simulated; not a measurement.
{"formula": "La3O4Br", "space_group": "Cmcm", "property": "relaxed structure and formation energy", "method": {"name": "r²SCAN", "program": "dft", "known_error": "On oxides and halides in our tests, it missed measured formation enthalpies by 0.07 eV per atom and volumes by 1% on average. Its competing phases and elements may have used any of our builds. Put on one zero, their energies agreed within 0.13 meV per atom in nine of ten, but about one magnetic run in fifty ended in another state."}, "notes": ["A learned potential took the relaxation's first steps, and DFT finished it. No distortion of lower symmetry was looked for, except any that an order of spins or orbitals brings, so the crystal may be unstable against one.", "The hull is built from a list of measured and predicted phases of these elements, in the same method. Most of those were relaxed by a learned potential and then loosely by DFT, which in a few left the potential's cell as it was.", "A label such as La1 counts that element's sites, in the structure's order.", "The formation energy is relative to double hcp La, O₂ molecules and solid Br₂.", "Our list of phases has no other structure of this formula, so none was compared.", "The gap in r²SCAN is typically 20 to 30% too narrow, by our tests."], "structure": {"cell": {"a": 4.271, "b": 12.585, "c": 12.399}, "sites": [["La", "4c", 0, 0.3796, 0.25], ["La", "8f", 0, 0.321, 0.6013], ["O", "4c", 0, 0.5634, 0.25], ["O", "4c", 0, 0.7995, 0.25], ["O", "8f", 0, 0.2674, 0.0899], ["Br", "4a", 0, 0, 0]], "relaxed_in": "r²SCAN", "before_relaxation": {"source": "a guess, made by putting other elements into another crystal's structure, and relaxing or resizing it with learned potentials", "space_group": "Cmcm", "cell": {"a": 4.294, "b": 12.49, "c": 12.342}, "sites": [["La", "4c", 0, 0.3813, 0.25], ["La", "8f", 0, 0.3199, 0.6011], ["O", "4c", 0, 0.5663, 0.25], ["O", "4c", 0, 0.8028, 0.25], ["O", "8f", 0, 0.2681, 0.0908], ["Br", "4a", 0, 0, 0]]}}, "values": {"formation_energy_eV_per_atom": -3.549, "energy_above_hull_meV_per_atom": 0, "cohesive_energy_eV_per_atom": 6.61, "band_gap_eV": 4.39, "gap_is_direct": true, "least_direct_gap_eV": 4.39, "density_g_per_cm3": 5.59, "volume_Å3_per_atom": 20.83, "magnetic_order": "none", "dimensions_of_bonding": 3, "is_polar": false, "nearest_neighbours_Å": {"La–O": 2.31, "La–Br": 3.35}, "neighbours": {"La1": "5 O (1 at 2.31, 2 at 2.36 and 2 at 2.44 Å)", "La2": "5 O at 2.35 to 2.47 Å and 2 Br at 3.35 Å", "O1": "3 La (1 at 2.31 and 2 at 2.35 Å)", "O2": "4 La (2 at 2.36 and 2 at 2.39 Å)", "O3": "4 La (2 at 2.41, 1 at 2.44 and 1 at 2.47 Å)", "Br": "4 La at 3.35 Å"}, "shortest_distances_of_other_pairs_Å": {"La–La": 3.69}, "lowest_mixture_of_other_formulas": [{"formula": "La2O3", "space_group": "P-3m1", "share_of_atoms": 0.625, "formation_energy_eV_per_atom": -3.683, "structure_is_from": "the Materials Project"}, {"formula": "LaOBr", "space_group": "P4/nmm", "share_of_atoms": 0.375, "formation_energy_eV_per_atom": -3.295, "structure_is_from": "the Materials Project"}], "energy_above_that_mixture_meV_per_atom": -12}, "notes_on_the_results": {"notes": ["Through its 5 O, La1 shares edges with 4 La, and corners with 6 La (La–O–La 128 to 129°). Through its 5 O and 2 Br, La2 shares edges with 8 La, and corners with 4 La.", "The relaxed crystal is itself among the listed phases, one built by analogy with a form of Y₃O₄Br.", "No moments survive from a start with parallel spins.", "The band gap is direct, at Γ."]}, "run_times": {"relaxation_and_ground_state": ["The learned potential PET-MAD, first guess at the structure, which DFT may not use (16 atoms): 10 s on 4 vCPUs (AMD EPYC).", "r²SCAN single point, 2 runs (16 atoms): 14 s (108 k-points) and 17 s (40 k-points, spin-polarised) on 4 vCPUs (Intel Xeon).", "r²SCAN relaxation (16 atoms, 40 k-points, 5 steps): 11 s on 16 vCPUs (Intel Xeon).", "r²SCAN single point with band energies (16 atoms, 40 k-points, bands at 56 k-points): 17 s on 16 vCPUs (Intel Xeon).", "r²SCAN single point with band energies (16 atoms, 40 k-points, bands at 8 k-points): 16 s on 4 vCPUs (Intel Xeon).", "Together these used 11 vCPU-minutes."]}}